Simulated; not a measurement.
{"formula": "Ce", "space_group": "Cmcm", "property": "optical response and colour of a metal", "method": {"name": "r²SCAN", "program": "dft", "known_error": "In our tests on 21 metals, its reflectance near 633 nm missed the measured one by 4 percentage points in the median, but by 19 to 28 in copper, TiN and AuAl₂, and in an earlier test by 38 in VN."}, "notes": ["The spectrum is that of independent particles, without local fields or spin–orbit coupling. The free electrons' damping isn't calculated, but taken as 0.1 eV. The transitions between bands are smeared by 0.1 eV, and their lifetimes, which would smooth peaks and dips, are left out.", "A reflectance is a flat surface's at normal incidence, and the colour is that of its mirror reflection in daylight. They and ε are means over polarisations. The film is free-standing and has that mean ε, and the sunlight is AM1.5G. The sphere is far smaller than the wavelength, and a value for a range is a mean over photon energy. The dip is the lowest clear local minimum from 390 to 750 nm, and its place is only rough.", "These are the figures of the magnetic order that is given, and can change much with that order. The plasma energy and colour can be far off if the moments are false. Correlation, which makes the electrons of a narrow f band heavier, is left out, so the real plasma energies are probably lower. r²SCAN misplaces the f levels of Ce, so the transitions from or to them are unreliable.", "The lowest plasmon is taken as the first energy at which ε₁ rises through zero with an ε₂ under 2, or under 5 if that zero is sharp. The strongest peak of energy loss can lie far higher. Over 8 eV ε₁ often grazes zero, so the plasmon can be many eV wide, and another zero could have counted. Its energy hasn't been tested against measurement.", "The remaining notes are on the crystal's structure and ground state.", "r²SCAN leaves the 4f electron of trivalent Ce at the Fermi level, which can make an insulator a metal. A partly filled 4f shell has several states in r²SCAN, and a calculation can end in one that is up to 0.1 eV per atom above the lowest."], "caution": "The crystal's structure or ground state is in some doubt; see the notes after the results.", "values": {"unscreened_plasma_energy_of_free_electrons_eV": 4.65, "least_unscreened_plasma_energy_over_polarisations_eV": 4.33, "polarisation_of_plasmon_and_onset": "along b", "lowest_plasmon_eV": 11.31, "interband_onset_eV": null, "reflectance_percent": {"450 nm": 66, "550 nm": 69, "633 nm": 69, "650 nm": 69}, "permittivity_at_633_nm": {"ε1": -12, "ε2": 34}, "dip_in_reflectance": {"wavelength_nm": 480, "reflectance_percent": 65}, "interband_ε2": {"0.5 eV": 136, "0.75 eV": 95, "1 eV": 71, "1.25 eV": 56, "1.5 eV": 47, "2 eV": 34, "3 eV": 22, "5 eV": 7.3}, "plasmonic_quality_−ε1/ε2_at_633_nm": 0.36, "colour_CIELAB": {"L*": 86, "a*": 0, "b*": 2, "C*": 2}, "sunlight_absorbed_by_an_opaque_piece_percent": 28, "daylight_through_a_10_nm_film_percent": 12, "width_of_hyperbolic_range_eV": 0.0, "absorption_of_a_small_sphere_in_water_um2_per_um3": {"400 to 700 nm": 8.9, "700 to 1350 nm": 2.7}, "mean_interband_ε2_from_800_to_2500_nm": 75}, "structure": {"cell": {"a": 3.149, "b": 6.187, "c": 5.207}, "sites": [["Ce", "4c", 0, 0.0963, 0.25]], "relaxed_in": "r²SCAN", "starting_structure": "a calculated one from the Materials Project"}, "ground_state": {"method": "r²SCAN", "program": "dft", "energy_above_hull_meV_per_atom": 26, "magnetic_order": "ferromagnetic", "kind_of_order_is_decided_in_this_method": false}, "notes_on_the_results": {"notes": ["The free electrons' plasma energy is 4.65 eV (4.3 along a, 5.0 along b and 4.5 along c). The plasmon is given for light polarised along b, where the crystal conducts best. With the transitions between bands, the lowest plasmon lies at 11.31 eV, where that polarisation's ε₁ rises through zero and ε₂, with the free electrons' part, is 0.39.", "For light polarised along b, the ε₂ of the transitions between bands is already over 1 at 0.3 eV, the lowest energy that is looked at, so no onset is given. A clear window, in which it stays under 1 just above the plasmon, is looked for only where the plasmon lies under 5 eV.", "The absorption of a small sphere of it in water has no strong, clear peak between 0.5 and 5 eV, but rises to 61 μm² per μm³ by 5 eV. The sphere's plasmon needs ε₁ near −3.5 and a small ε₂.", "The remaining notes are on the crystal's structure and ground state.", "Another structure of this formula, a measured one (COD 9010987) in space group Fm-3m, lies 25 meV per atom below the crystal.", "The magnetic order is undecided, since no order with opposed spins was tried. DFT often gives a metal weak moments that the real one lacks, so this one's may not be real."]}, "run_times": {"this_property": ["r²SCAN single point with independent-particle optics (2 atoms, 4,860 k-points, 39 empty bands, k·p interpolation between the k-points, spin-polarised): 72 min on 4 vCPUs (AMD EPYC)."]}}